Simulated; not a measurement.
{"formula": "Rb4Sc3PuTe8", "space_group": "R-3m", "property": "band gap", "method": {"name": "HSE06, without phonons or spin–orbit coupling", "program": "dft", "known_error": "We have no test on such magnets, and in our tests on four magnetic dioxides of actinides HSE06 missed the measured gap by 0.3 eV on average."}, "notes": ["Spin–orbit coupling, which is left out, splits a partly filled f shell, and may change this gap markedly.", "The remaining notes are on the crystal's structure and ground state.", "A partly filled 5f shell has several states in r²SCAN, and a calculation can end in one that is up to 0.1 eV per atom above the lowest, with another gap and another ranking of the magnetic orders.", "r²SCAN+rVV10 can choose the wrong magnetic order, or give one to a crystal that really has none."], "caution": "The crystal's structure or ground state is in some doubt; see the notes after the results.", "values": {"band_gap_eV": 1.59, "gap_type": null, "least_direct_gap_eV": null, "band_gap_with_spin_orbit_eV": null}, "structure": {"cell": {"a": 8.769, "c": 25.152}, "sites": [["Rb", "3a", 0, 0, 0], ["Rb", "9e", 0.5, 0, 0], ["Sc", "9d", 0.5, 0, 0.5], ["Pu", "3b", 0, 0, 0.5], ["Te", "6c", 0, 0, 0.2301], ["Te", "18h", 0.1593, 0.8407, 0.1015]], "relaxed_in": "r²SCAN+rVV10", "starting_structure": "a calculated one from the Alexandria database"}, "ground_state": {"method": "r²SCAN+rVV10", "program": "dft", "energy_above_hull_meV_per_atom": 10, "band_gap_eV": 0.74, "band_gap_with_spin_orbit_eV": 0.66, "magnetic_order": "antiferromagnetic", "kind_of_order_is_decided_in_this_method": false}, "notes_on_the_results": {"notes": ["Whether the gap is direct is left open, since the calculated cell, of 32 atoms, is nearly 8 copies of a smaller one, whose bands it folds together.", "HSE06 with spin–orbit coupling isn't set up here for magnets. The change that the coupling makes in r²SCAN+rVV10 would leave a gap of 1.51 eV, but what it does to this partly filled shell there needn't hold in HSE06.", "The remaining notes are on the crystal's structure and ground state.", "The ground state's moments on plutonium are the spins alone, without the orbital moments that spin–orbit coupling brings. The real moments on plutonium, and their order, may be quite different, or they may vanish.", "In its magnetic order, a distortion strains the crystal by up to 0.3%, which is averaged out in the structure that is given.", "The ground state's band edges weren't searched for again with spin–orbit coupling, so its gap with that may be too wide."]}, "run_times": {"this_property": ["HSE06 single point with band energies, 2 runs (32 atoms, 4 k-points, bands at 5 k-points, spin-polarised): 32 to 59 min each on 32 vCPUs.", "PBEsol+U single point, 2 runs (32 atoms, 3 k-points, spin-polarised): 75 to 77 s each on 4 vCPUs (Intel Xeon).", "PBEsol+U search for the lowest filling of the orbitals (32 atoms, 3 k-points, spin-polarised, light settings): 20 min on 4 vCPUs (Intel Xeon).", "Together these used 50 vCPU-hours."]}}